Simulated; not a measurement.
{"formula": "TaAl3", "space_group": "I4/mmm", "property": "formation and cohesive energy", "units": {"formation energy": "eV per atom", "cohesive energy": "eV per atom"}, "notes": ["The measured volume is a single paper's, mostly at room temperature, and other papers' can differ from it by 1 or 2%.", "These energies are for 0 K, without zero-point motion, and without spin–orbit coupling unless their method names it.", "The starting structure is a measured one from the Crystallography Open Database, with 4 atoms in the primitive cell.", "A method without structure_from relaxed the crystal itself. Its time sums all of its runs on this crystal, with any search of magnetic orders. A method with structure_from starts from that ground state, whose runs its time leaves out, and so does one with relaxed_again_from, which then relaxes the crystal by its own method. Runs on elements and free atoms, which many crystals share, are mostly left out too. Machines differ, so like runs' times can differ severalfold. K-points are counted before symmetry."], "calculated": {"learned potentials": [{"method": "MACE-MPA-0 (a learned potential that was trained on PBE), at its own relaxed structure and not DFT's", "program": "UPET 0.3.1; MACE 0.3.16; ASE 3.30", "values": {"formation energy": -0.338}, "vCPU_hours": 0.12, "longest_run": "The learned potentials MACE-MPA-0, PET-MAD, PET-OMat and PET-OMATPES, relaxation in each (12 atoms): 21 s on 4 vCPUs (Intel Xeon)", "time_is_shared_with": ["PET-MAD", "PET-OMATPES", "PET-OMat"]}, {"method": "PET-MAD (a learned potential that was trained on r²SCAN), at its own relaxed structure and not DFT's", "program": "UPET 0.3.1; MACE 0.3.16; ASE 3.30", "values": {"formation energy": -0.38}, "vCPU_hours": 0.12, "longest_run": "The learned potentials MACE-MPA-0, PET-MAD, PET-OMat and PET-OMATPES, relaxation in each (12 atoms): 21 s on 4 vCPUs (Intel Xeon)", "time_is_shared_with": ["PET-OMATPES", "PET-OMat", "MACE-MPA-0"]}, {"method": "PET-OMat (a learned potential that was trained on PBE), at its own relaxed structure and not DFT's", "program": "UPET 0.3.1; MACE 0.3.16; ASE 3.30", "values": {"formation energy": -0.322}, "vCPU_hours": 0.12, "longest_run": "The learned potentials MACE-MPA-0, PET-MAD, PET-OMat and PET-OMATPES, relaxation in each (12 atoms): 21 s on 4 vCPUs (Intel Xeon)", "time_is_shared_with": ["PET-MAD", "PET-OMATPES", "MACE-MPA-0"]}, {"method": "PET-OMATPES (a learned potential that was trained on r²SCAN), at its own relaxed structure and not DFT's", "program": "UPET 0.3.1; MACE 0.3.16; ASE 3.30", "values": {"formation energy": -0.379}, "vCPU_hours": 0.12, "longest_run": "The learned potentials MACE-MPA-0, PET-MAD, PET-OMat and PET-OMATPES, relaxation in each (12 atoms): 21 s on 4 vCPUs (Intel Xeon)", "time_is_shared_with": ["PET-MAD", "PET-OMat", "MACE-MPA-0"]}], "the local density approximation": [{"method": "LDA", "program": "our DFT code", "notes": ["Its PAW files were made for PBE, and in tests two programs' LDA formation energies typically differed by 0.01 eV per atom, and by 0.02 in oxides."], "values": {"formation energy": -0.332}, "volume_above_measured_percent": -3.5, "vCPU_hours": 0.067, "longest_run": "Our DFT code, LDA single point with band energies (4 atoms, 864 k-points, bands at 301 k-points): 10 s on 4 vCPUs (AMD EPYC)"}], "GGAs": [{"method": "AM05", "program": "VASP 6.6.1", "values": {"formation energy": -0.319}, "volume_above_measured_percent": -1.3}, {"method": "BLYP", "program": "our DFT code", "values": {"formation energy": -0.314}, "volume_above_measured_percent": 4.2, "vCPU_hours": 0.059, "longest_run": "Our DFT code, BLYP relaxation (4 atoms, 3,200 k-points, 4 steps): 13 s on 4 vCPUs (AMD EPYC)"}, {"method": "PBE", "program": "VASP 6.6.1", "values": {"formation energy": -0.319}, "volume_above_measured_percent": 1.2}, {"method": "PBE", "program": "our DFT code", "values": {"formation energy": -0.316}, "volume_above_measured_percent": 1.2, "vCPU_hours": 0.057, "longest_run": "Our DFT code, PBE single point with band energies (4 atoms, 800 k-points, bands at 969 k-points): 16 s on 4 vCPUs (AMD EPYC)"}, {"method": "PBEsol", "program": "our DFT code", "values": {"formation energy": -0.318}, "volume_above_measured_percent": -1.1, "vCPU_hours": 0.056, "longest_run": "Our DFT code, PBEsol relaxation (4 atoms, 3,456 k-points, 5 steps): 15 s on 4 vCPUs (AMD EPYC)"}, {"method": "PBEsol", "program": "VASP 6.6.1", "values": {"formation energy": -0.32}, "volume_above_measured_percent": -1.0}, {"method": "revPBE", "program": "our DFT code", "values": {"formation energy": -0.31}, "volume_above_measured_percent": 2.6, "vCPU_hours": 0.069, "longest_run": "Our DFT code, revPBE single point with band energies (4 atoms, 800 k-points, bands at 969 k-points): 16 s on 4 vCPUs (AMD EPYC)"}, {"method": "RPBE", "program": "our DFT code", "values": {"formation energy": -0.309}, "volume_above_measured_percent": 3.1, "vCPU_hours": 0.051, "longest_run": "Our DFT code, RPBE relaxation (4 atoms, 3,200 k-points, 5 steps): 15 s on 4 vCPUs (AMD EPYC)"}], "GGAs with dispersion forces": [{"method": "BEEF-vdW", "program": "VASP 6.6.1", "values": {"formation energy": -0.325}, "volume_above_measured_percent": 1.0}, {"method": "optB86b-vdW", "program": "VASP 6.6.1", "values": {"formation energy": -0.317}, "volume_above_measured_percent": 0.1}, {"method": "optB88-vdW", "program": "VASP 6.6.1", "values": {"formation energy": -0.321}, "volume_above_measured_percent": 1.0}, {"method": "PBE+D3", "program": "our DFT code", "values": {"formation energy": -0.336}, "volume_above_measured_percent": -2.2, "vCPU_hours": 0.063, "longest_run": "Our DFT code, PBE+D3 single point with band energies (4 atoms, 800 k-points, bands at 991 k-points): 16 s on 4 vCPUs (AMD EPYC)"}, {"method": "rev-vdW-DF2", "program": "VASP 6.6.1", "values": {"formation energy": -0.318}, "volume_above_measured_percent": 0.2}, {"method": "revPBE+D3", "program": "our DFT code", "values": {"formation energy": -0.35}, "volume_above_measured_percent": -3.8, "vCPU_hours": 0.072, "longest_run": "Our DFT code, revPBE+D3 single point with band energies (4 atoms, 864 k-points, bands at 991 k-points): 14 s on 4 vCPUs (AMD EPYC)"}, {"method": "rVV10", "program": "VASP 6.6.1", "values": {"formation energy": -0.311}, "volume_above_measured_percent": 1.6}, {"method": "vdW-DF-cx", "program": "VASP 6.6.1", "values": {"formation energy": -0.314}, "volume_above_measured_percent": -0.3}, {"method": "vdW-DF2", "program": "VASP 6.6.1", "values": {"formation energy": -0.316}, "volume_above_measured_percent": 4.4}, {"method": "vdW-DF3-opt2", "program": "VASP 6.6.1", "values": {"formation energy": -0.319}, "volume_above_measured_percent": -0.1}, {"method": "BEEF-vdW, with its ensemble's spread", "program": "VASP 6.6.1", "relaxed_again_from": "r²SCAN", "uncertainty_of_the_calculation": {"formation energy": 0.03}, "values": {"formation energy": -0.325}}], "meta-GGAs": [{"method": "LAK", "program": "VASP 6.6.1", "values": {"formation energy": -0.366}, "volume_above_measured_percent": 0.7}, {"method": "MS2", "program": "VASP 6.6.1", "values": {"formation energy": -0.317}, "volume_above_measured_percent": -1.1}, {"method": "OFR2", "program": "VASP 6.6.1", "notes": ["In our tests this functional took one or more elements, which it isn't run on, to energies that seem too low by over 0.1 eV per atom. A compound could do the same."], "values": {"formation energy": -0.34}, "volume_above_measured_percent": -1.5}, {"method": "revTPSS", "program": "VASP 6.6.1", "notes": ["In our tests this functional took one or more elements, which it isn't run on, to energies that seem too low by over 0.1 eV per atom. A compound could do the same."], "values": {"formation energy": -0.319}, "volume_above_measured_percent": -1.1}, {"method": "r²SCAN", "program": "our DFT code", "values": {"formation energy": -0.369, "cohesive energy": 5.05}, "volume_above_measured_percent": -0.7, "vCPU_hours": 0.076, "longest_run": "Our DFT code, r²SCAN single point with band energies (4 atoms, 800 k-points, bands at 969 k-points): 12 s on 4 vCPUs (Intel Xeon)"}, {"method": "r²SCAN", "program": "VASP 6.6.1", "values": {"formation energy": -0.368, "cohesive energy": 5.04}, "volume_above_measured_percent": -0.9}, {"method": "r²SCAN", "program": "ABINIT 10.8.3", "values": {"formation energy": -0.37}, "volume_above_measured_percent": -0.5}, {"method": "r²SCAN+D3", "program": "our DFT code", "values": {"formation energy": -0.377}, "volume_above_measured_percent": -2.2, "vCPU_hours": 0.097, "longest_run": "Our DFT code, r²SCAN+D3 single point with band energies (4 atoms, 800 k-points, bands at 301 k-points): 11 s on 4 vCPUs (AMD EPYC)"}, {"method": "r²SCAN+D4", "program": "our DFT code", "values": {"formation energy": -0.372}, "volume_above_measured_percent": -1.4, "vCPU_hours": 0.078, "longest_run": "Our DFT code, r²SCAN+D4 single point with band energies (4 atoms, 800 k-points, bands at 301 k-points): 9 s on 4 vCPUs (AMD EPYC)"}, {"method": "r²SCAN+rVV10", "program": "our DFT code", "values": {"formation energy": -0.361, "cohesive energy": 5.25}, "volume_above_measured_percent": -1.2, "vCPU_hours": 0.092, "longest_run": "Our DFT code, r²SCAN+rVV10 single point with density of states (4 atoms, 3,087 k-points): 12 s on 4 vCPUs (AMD EPYC)"}, {"method": "r²SCAN-L", "program": "VASP 6.6.1", "notes": ["In our tests this functional took one or more elements, which it isn't run on, to energies that seem too low by over 0.1 eV per atom. A compound could do the same."], "values": {"formation energy": -0.353}, "volume_above_measured_percent": -1.1}, {"method": "SCAN", "program": "VASP 6.6.1", "values": {"formation energy": -0.348}, "volume_above_measured_percent": -1.8}, {"method": "r²SCAN+rVV10, corrected for spin–orbit coupling", "program": "our DFT code", "structure_from": "r²SCAN+rVV10", "spin_orbit_shift_from": {"formation energy": "r²SCAN+rVV10+SOC in our DFT code", "cohesive energy": "r²SCAN+rVV10+SOC in our DFT code"}, "values": {"formation energy": -0.357, "cohesive energy": 5.14}, "vCPU_hours": 0.067, "longest_run": "Our DFT code, r²SCAN+rVV10+SOC single point with band energies (4 atoms, 3,087 k-points, bands at 10 k-points): 8 s on 16 vCPUs (AMD EPYC)"}, {"method": "r²SCAN, corrected for spin–orbit coupling", "program": "our DFT code", "structure_from": "r²SCAN", "spin_orbit_shift_from": {"formation energy": "r²SCAN+SOC in our DFT code", "cohesive energy": "r²SCAN+SOC in our DFT code"}, "values": {"formation energy": -0.365, "cohesive energy": 4.94}, "vCPU_hours": 0.052, "longest_run": "Our DFT code, r²SCAN+SOC single point with band energies (4 atoms, 3,087 k-points, bands at 11 k-points): 15 s on 4 vCPUs (Intel Xeon 6975P-C)"}], "hybrid functionals": [{"method": "B3LYP", "program": "our DFT code", "values": {"formation energy": -0.421}, "volume_above_measured_percent": 1.6, "vCPU_hours": 0.89, "longest_run": "Our DFT code, B3LYP relaxation (4 atoms, 432 k-points, 5 steps): 90 s on 16 vCPUs (AMD EPYC)"}, {"method": "HSE06", "program": "our DFT code", "values": {"formation energy": -0.4}, "volume_above_measured_percent": -0.5, "vCPU_hours": 0.76, "longest_run": "Our DFT code, HSE06 single point (4 atoms, 432 k-points, spin-polarised): 47 s on 16 vCPUs (AMD EPYC)"}, {"method": "HSE06", "program": "VASP 6.6.1", "values": {"formation energy": -0.399}, "volume_above_measured_percent": -0.8}, {"method": "HSE06+D3", "program": "our DFT code", "values": {"formation energy": -0.421}, "volume_above_measured_percent": -4.8, "vCPU_hours": 0.68, "longest_run": "Our DFT code, HSE06+D3 relaxation (4 atoms, 432 k-points, 5 steps): 60 s on 16 vCPUs (AMD EPYC)"}, {"method": "HSEsol", "program": "our DFT code", "values": {"formation energy": -0.404}, "volume_above_measured_percent": -2.0, "vCPU_hours": 0.71, "longest_run": "Our DFT code, HSEsol relaxation (4 atoms, 432 k-points, 5 steps): 82 s on 16 vCPUs (Intel Xeon)"}, {"method": "PBE0", "program": "our DFT code", "values": {"formation energy": -0.437}, "volume_above_measured_percent": -0.6, "vCPU_hours": 0.69, "longest_run": "Our DFT code, PBE0 relaxation (4 atoms, 432 k-points, 4 steps): 50 s on 16 vCPUs (AMD EPYC)"}, {"method": "r²SCAN0", "program": "our DFT code", "values": {"formation energy": -0.469}, "volume_above_measured_percent": -1.7, "vCPU_hours": 0.94, "longest_run": "Our DFT code, r²SCAN0 relaxation (4 atoms, 432 k-points, 4 steps): 71 s on 16 vCPUs (AMD EPYC)"}, {"method": "r²SCANh", "program": "our DFT code", "values": {"formation energy": -0.409}, "volume_above_measured_percent": -1.1, "vCPU_hours": 0.73, "longest_run": "Our DFT code, r²SCANh relaxation (4 atoms, 432 k-points, 4 steps): 49 s on 16 vCPUs (AMD EPYC)"}, {"method": "HSE06, corrected for spin–orbit coupling", "program": "our DFT code", "structure_from": "HSE06", "spin_orbit_shift_from": {"formation energy": "r²SCAN+SOC in our DFT code"}, "values": {"formation energy": -0.396}, "vCPU_hours": 0.053, "longest_run": "Our DFT code, r²SCAN+SOC single point with density of states (4 atoms, 3,087 k-points): 7 s on 16 vCPUs (AMD EPYC)"}], "the RPA": [{"method": "RPA", "program": "VASP 6.6.1", "structure_from": "r²SCAN", "uncertainty_of_the_calculation": {"formation energy": 0.03, "cohesive energy": 0.08}, "notes": ["The RPA's orbitals, r²SCAN's and not PBEsol's, were chosen here partly because they matched measured energies and volumes slightly better, in tests that may have included this crystal."], "values": {"formation energy": -0.35, "cohesive energy": 4.79}}]}, "without_a_value": [{"methods": ["AFQMC on cohesion, on r²SCAN in our DFT code"], "why": "Our set-up doesn't run it: AFQMC isn't set up for Ta, for want of an atomic dataset with which its Hartree–Fock and RPA parts are known to be sound."}, {"methods": ["diffusion Monte Carlo on cohesion, on r²SCAN in our DFT code"], "why": "Our set-up doesn't run it: As it's set up here, diffusion Monte Carlo takes only an insulator without moments, and this crystal isn't one."}]}